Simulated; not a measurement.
{"formula": "Y3AsTe2", "space_group": "Immm", "property": "electric field gradients and quadrupole couplings", "method": {"name": "r²SCAN+rVV10", "program": "dft", "known_error": "In our tests on 74 crystals, 83 quadrupole couplings of various elements lay typically 10% from the measured ones, and within 25% four times in five, though small ones can be far off."}, "notes": ["The gradients are for atoms at rest. Vzz is the tensor's principal value of largest size. A coupling is the size of eQVzz/h, for the isotope's tabulated quadrupole moment Q (Stone, IAEA, INDC(NDS)-0833, 2021). A site's number counts its element's sites in the structure's order.", "Spin–orbit coupling is left out, which can move the gradients at and beside Te. In our tests it moved some heavy elements' by next to nothing, and Bi's in Bi₂Se₃ by over half."], "caution": "Some of these results are doubtful; see the notes after them.", "structure": {"cell": {"a": 4.216, "b": 6.003, "c": 13.025}, "sites": [["Y", "2a", 0, 0, 0], ["Y", "4i", 0, 0, 0.3558], ["As", "2d", 0.5, 0, 0.5], ["Te", "4j", 0.5, 0, 0.174]], "relaxed_in": "r²SCAN+rVV10", "starting_structure": "a calculated one from the Alexandria database"}, "values": {"sites": {"Y1": {"Vzz_1e21_V_per_m2": -3.56, "asymmetry": 0.1}, "Y2": {"Vzz_1e21_V_per_m2": 1.28, "asymmetry": 0.54}, "As": {"Vzz_1e21_V_per_m2": 5.91, "asymmetry": 0.13, "Vzz_axis": "along b (towards a neighbouring Y)", "isotope": "75As", "quadrupole_coupling_size_MHz": 44.4, "highest_NQR_line_MHz": 22.3}, "Te": {"Vzz_1e21_V_per_m2": -4.69, "asymmetry": 0.95}}}, "ground_state": {"method": "r²SCAN+rVV10", "program": "dft", "energy_above_hull_meV_per_atom": 30, "magnetic_order": "none"}, "notes_on_the_results": {"notes": ["By Löwdin's projections, As's p orbital along the axis of Vzz holds 1.33 electrons, and the two across it 1.36 each on average. These counts move charge from anions to cations, so they compare only between sites with like neighbours, and to about 0.03 electron. In our tests an imbalance of under 0.2 electron followed the gradient poorly.", "At Y1, Y2 and Te, a coarser mesh of k-points may change the gradient by up to a quarter, or by 0.04 × 10²¹ V/m² where it is small.", "Where the asymmetry is near 1, Vzz's sign and axis say little.", "The remaining notes are on the crystal's structure and ground state.", "Another structure of this formula, one from Alexandria in space group C2/m, lies 17 meV per atom below the crystal."]}, "run_times": {"this_property": ["r²SCAN+rVV10 single point with electric field gradients, 2 runs (6 atoms): 9 s (2,560 k-points) and 18 s (1,125 k-points) on 16 vCPUs.", "r²SCAN+rVV10 single point (6 atoms, 540 k-points): 16 s on 4 vCPUs (AMD EPYC).", "Together these used 8.3 vCPU-minutes."]}}